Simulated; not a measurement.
{"formula": "GdTi0.25Al0.75O3", "space_group": "Pnma", "property": "random alloy", "of": {"alloy": "GdTi1-xAlxO3", "x": 0.75}, "method": {"name": "r²SCAN+U (U = 1.4 eV on Ti) on a special quasirandom cell of 80 atoms, at 0 K and without the entropy of mixing; the gap is HSE06's without spin–orbit coupling, from that cell's highest filled level to its lowest empty one", "program": "The DFT code, and icet 4.0 for the arrangement", "known_error": "In our tests on seven magnetic oxides of Ti or V, HSE06's gap was 0.9 to 2.2 eV wider than the measured one."}, "notes": ["The gap is that of one small arrangement, whose outermost levels may lie on a few atoms, so it can differ in a larger cell.", "In our tests two codes' mixing energies differed by up to 1.3 meV per atom, which here would be 0.03 eV in the interaction parameter.", "r²SCAN+U can choose the wrong magnetic order for an end member, or give one to a crystal that really has none.", "The cell holds only 4 Ti atoms, so it is a rough stand-in for a random alloy.", "The distances are means over each shared site's 6 nearest atoms."], "structure": {"cell": {"a": 5.432, "b": 7.499, "c": 5.295}, "sites": [["Gd", "4c", 0.0532, 0.25, 0.4874], [{"Ti": 0.25, "Al": 0.75}, "4a", 0, 0, 0], ["O", "4c", 0.4806, 0.25, 0.5848], ["O", "8d", 0.206, 0.5443, 0.7074]], "relaxed_in": "r²SCAN+U", "starting_structure": "one between the relaxed GdTiO3 and GdAlO3, both begun in the structure of GdTiO3, which is a calculated one from the Materials Project"}, "values": {"band_gap_eV": 2.48, "mixing_energy_meV_per_atom": 16.0, "interaction_parameter_eV_per_shared_site": 0.427, "formation_energy_eV_per_atom": -3.622, "net_spin_moment_μB_per_atom": 1.35, "mean_sizes_of_spin_moments_in_atomic_spheres_μB": {"Gd": 6.85, "Ti": 0.64}, "density_g_per_cm3": 7.31, "volume_Å3_per_atom": 10.78, "volume_above_vegards_law_percent": 0.5, "mean_nearest_neighbour_distances_Å": {"Ti–O": 2.02, "Al–O": 1.92}}, "ground_state": {"method": "r²SCAN+U", "program": "dft", "energy_above_hull_meV_per_atom": 16}, "notes_on_the_results": {"notes": ["The cell's spins were started in the ferrimagnetic order that was found for GdTiO3, with its ions' orbitals filled as in the end members. Another cell, which was started in GdAlO3's order, gave a mixing energy of 17.1 meV per atom, at x = 0.75. No other start was tried, so a lower state may exist, and a real alloy's spins may be disordered. The mixing energy is taken from each end member's own lowest state, which for GdAlO3 is antiferromagnetic.", "Of its spins, 4 of the 4 on Ti ended against the net moment, and none had turned over.", "The structure is the supercell's average, in GdTiO3's symmetry, and the atoms lie up to 0.12 Å from its sites. A learned potential took the relaxation's first steps, and DFT finished it.", "The formation energy is relative to ferromagnetic hcp Gd, fcc Al, Ti's fitted energy and O₂'s fitted energy."]}, "run_times": {"this_property": ["r²SCAN+U single point, 27 runs (20 atoms, spin-polarised): from 12 s (24 k-points, light settings) to 42 s (180 k-points) on 4 vCPUs, summing to 11 min.", "r²SCAN+U single point, 18 runs (spin-polarised): from 9 s to 32 s (both of those: 20 atoms, 36 k-points, light settings) on 16 vCPUs, summing to 5.0 min.", "r²SCAN+U search for the lowest filling of the orbitals, 2 runs (20 atoms, 18 k-points, spin-polarised, light settings): 18 s to 3.8 min each on 4 vCPUs.", "r²SCAN+U relaxation, 2 runs (20 atoms, spin-polarised): 14 s (36 k-points, 6 steps) and 60 s (90 k-points, 8 steps) on 16 vCPUs.", "r²SCAN+U single point with band energies, 3 runs (20 atoms, 180 k-points, spin-polarised): from 13 s (bands at 10 k-points) to 26 s (bands at 73 k-points) on 16 vCPUs (AMD EPYC), summing to 56 s.", "The learned potential PET-OMat, first guess at the structure, which DFT may not use (20 atoms): 10 s on 4 vCPUs (AMD EPYC).", "r²SCAN single point, 10 runs (20 atoms, spin-polarised): from 13 s to 27 s (both of those: 54 k-points, light settings) on 4 vCPUs (AMD EPYC), summing to 3.1 min.", "r²SCAN single point, 11 runs (spin-polarised): from 8 s (40 atoms, 3×3×3 k-mesh, light settings) to 23 s (20 atoms, 200 k-points) on 16 vCPUs, summing to 2.5 min.", "r²SCAN relaxation, 2 runs (20 atoms, spin-polarised): 11 s (36 k-points, 6 steps) and 13 s (54 k-points, 5 steps) on 16 vCPUs (AMD EPYC).", "r²SCAN single point with band energies, 3 runs (20 atoms, 200 k-points, spin-polarised): from 25 s (bands at 81 k-points) to 27 s (bands at 22 k-points) on 16 vCPUs (AMD EPYC), summing to 78 s.", "The learned potential PET-OMat, relaxations of the shaken end members, with the choice of their supercell (80 atoms): 34 s on 4 vCPUs (AMD EPYC).", "icet and the learned potential PET-OMat, search for a special quasirandom structure, and its relaxation to start DFT from (80 atoms): 46 s on 4 vCPUs (AMD EPYC).", "r²SCAN+U relaxation, 2 runs (80 atoms, 3×3×3 k-mesh, spin-polarised): 6.2 min (5 steps) and 7.4 min (7 steps) on 16 vCPUs (AMD EPYC).", "r²SCAN+U single point, 2 runs (80 atoms, 48 k-points, spin-polarised): 5.0 min each on 16 vCPUs (AMD EPYC).", "r²SCAN+U single point with band energies, 2 runs (80 atoms, 48 k-points, spin-polarised): 5.2 min (bands at 15 k-points) and 6.9 min (bands at 37 k-points) on 16 vCPUs (AMD EPYC).", "HSE06 single point with band energies (80 atoms, 8 k-points, bands at 1 k-point, spin-polarised): 3.8 min on 32 vCPUs (AMD EPYC).", "Together these used 16 vCPU-hours.", "Its runs, timed or not, include those on its pure end members."]}}